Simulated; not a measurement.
{"series": "Loss of OMe2 from Zn(OMe2)Z2 as a neutral molecule, in the gas", "what_changes": "the ligand Z, which stays", "about": "These values are gathered from the members' own records, and the series may have further members that aren't given here. A pair of members is compared in the methods that have both. The methods disagree on it if two put it in opposite orders, each by more than any stated margin, and it's otherwise too close to tell if one is within that margin. Signs are counted likewise. A percentage is null where the mean size is within the margin. Agreement between methods doesn't show that they're right.", "quantities": [{"quantity": "the reaction's enthalpy at 298 K, in kJ/mol", "methods_and_checks": ["Single points, in Gaussian bases, on PBE0-D3(BJ) structures, with shared vibrational and spin–orbit terms. CCSD(T) is in a triple-zeta basis, with MP2's correction to quadruple zeta. A member may never have been made. The check that follows covers only the members that are marked as within it. On 25 measured binding enthalpies of neutral ligands (mostly CO on transition metals, and amines and ethers on group 13), ωB97M-V is off by a mean of 13 kJ/mol (12%), and misses the marks that were set beforehand."], "members": [{"member": "ZnMe2(OMe2) (Z = Me)", "ωB97M-V": 24.9, "PBE0-D3(BJ)": 21.5, "r²SCAN-D4": 24.4, "ωB97M(2)": 25.8, "CCSD(T)": 29.8}, {"member": "ZnEt2(OMe2) (Z = Et)", "note": "In the lowest form found, OMe2 is only loosely held, over 1.3 times the sum of the covalent radii from the centre.", "ωB97M-V": 28.2, "PBE0-D3(BJ)": 24.0, "r²SCAN-D4": 26.8, "ωB97M(2)": 28.6, "CCSD(T)": 32.1}, {"member": "ZnCl2(OMe2) (Z = Cl)", "ωB97M-V": 68.6, "PBE0-D3(BJ)": 65.1, "r²SCAN-D4": 68.6, "ωB97M(2)": 71.1, "CCSD(T)": 78.0}, {"member": "Zn(acac)2(OMe2) (Z = acac, acetylacetonato)", "note": "In the lowest form found, OMe2 is only loosely held, over 1.3 times the sum of the covalent radii from the centre.", "ωB97M-V": 25.9, "PBE0-D3(BJ)": 18.5, "r²SCAN-D4": 24.2, "ωB97M(2)": 24.5, "CCSD(T)": 29.8}], "agreement": {"margin": 4.0, "all methods": {"on_each_member's_sign": {"agree": 4, "disagree": 0}, "on_each_pair's_order": {"agree": 3, "disagree": 0, "too_close_to_tell": 3}}, "PBE0-D3(BJ) against ωB97M-V": {"on_each_member's_sign": {"agree": 4, "disagree": 0}, "on_each_pair's_order": {"agree": 3, "disagree": 0, "too_close_to_tell": 3}, "mean_difference": -4.62, "mean_absolute_difference_as_percent_of_the_mean_size": 12.5, "mean_absolute_difference_in_changes_between_members_as_percent_of_their_mean_size": 9.5}, "r²SCAN-D4 against ωB97M-V": {"on_each_member's_sign": {"agree": 4, "disagree": 0}, "on_each_pair's_order": {"agree": 3, "disagree": 0, "too_close_to_tell": 3}, "mean_difference": -0.9, "mean_absolute_difference_as_percent_of_the_mean_size": 2.4, "mean_absolute_difference_in_changes_between_members_as_percent_of_their_mean_size": 4.5}, "ωB97M(2) against ωB97M-V": {"on_each_member's_sign": {"agree": 4, "disagree": 0}, "on_each_pair's_order": {"agree": 3, "disagree": 0, "too_close_to_tell": 3}, "mean_difference": 0.6, "mean_absolute_difference_as_percent_of_the_mean_size": 3.5, "mean_absolute_difference_in_changes_between_members_as_percent_of_their_mean_size": 9.1}, "CCSD(T) against ωB97M-V": {"on_each_member's_sign": {"agree": 4, "disagree": 0}, "on_each_pair's_order": {"agree": 3, "disagree": 0, "too_close_to_tell": 3}, "mean_difference": 5.53, "mean_absolute_difference_as_percent_of_the_mean_size": 15.0, "mean_absolute_difference_in_changes_between_members_as_percent_of_their_mean_size": 13.1}}}, {"quantity": "the length of the bond that breaks, in Å", "methods_and_checks": ["Relaxed in PBE0-D3(BJ), in the DFT code. On 33 measured gas-phase bond lengths, PBE0-D3(BJ) is off by a mean of 0.009 Å (0.5%), and passes the marks that were set beforehand."], "members": [{"member": "ZnMe2(OMe2) (Z = Me)", "PBE0-D3(BJ)": 2.436}, {"member": "ZnCl2(OMe2) (Z = Cl)", "PBE0-D3(BJ)": 2.093}]}]}